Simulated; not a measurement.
{"formula": "C7H5Br2NO2", "space_group": "P-1", "property": "refractive index and optical absorption", "method": {"name": "r²SCAN+rVV10 by independent particles, moved to HSE06's gap, without excitons, local fields, phonons or spin–orbit coupling", "program": "dft", "known_error": "In our tests on three crystals of molecules or rare-gas atoms the refractive index was 6 to 9% too high, partly because their relaxed cells are denser than the measured ones."}, "notes": ["Local fields, which are strong in a molecule or a molecular ion, would lower the index most along its bonds, and can halve the birefringence, though they hardly changed a carbonate's.", "The onsets rest on HSE06's gap, which is too narrow in such crystals, and leave out excitons, which lower a real edge and so take back much of that error, or reverse it. In our two tests, that gap lay 0.3 and 0.4 eV above the measured edge of absorption.", "Coordinates of k are in the reciprocal axes of the conventional cell.", "The remaining notes are on the crystal's structure and ground state.", "In a crystal of molecules, the gap in r²SCAN+rVV10 was typically 35 to 45% narrower than by G₀W₀ in our tests."], "structure": {"cell": {"a": 4.253, "b": 8.66, "c": 11.623, "alpha": 74.47, "beta": 80.08, "gamma": 79.11}, "sites": [["C", "2i", 0.0299, 0.4862, 0.2223], ["C", "2i", 0.074, 0.2195, 0.8178], ["C", "2i", 0.0849, 0.7709, 0.2798], ["C", "2i", 0.1063, 0.3644, 0.8455], ["C", "2i", 0.1908, 0.482, 0.3169], ["C", "2i", 0.2177, 0.6229, 0.3478], ["C", "2i", 0.2835, 0.3629, 0.9415], ["H", "2i", 0.0061, 0.3754, 0.2003], ["H", "2i", 0.2986, 0.0946, 0.9482], ["H", "2i", 0.309, 0.4788, 0.956], ["H", "2i", 0.3422, 0.619, 0.4225], ["H", "2i", 0.3274, 0.8645, 0.873], ["O", "2i", 0.192, 0.0748, 0.884], ["O", "2i", 0.4196, 0.7531, 0.9091], ["N", "2i", 0.4131, 0.2281, 0.0053], ["Br", "2i", 0.1206, 0.9645, 0.3194], ["Br", "2i", 0.385, 0.2797, 0.4059]], "relaxed_in": "r²SCAN+rVV10", "starting_structure": "a measured one from the Crystallography Open Database"}, "values": {"refractive_index_at_long_wavelengths": 1.9, "electronic_permittivity": 3.62, "refractive_index_at_589_nm": 1.98, "refractive_index_at_589_nm_by_polarisation": {"at 40° from a": 1.57, "at 9° from b": 2.06, "at 40° from c": 2.25}, "birefringence_at_long_wavelengths": 0.574, "birefringence_at_589_nm": 0.675, "abbe_number": 15, "onset_of_direct_absorption_at_1_per_μm_eV": 3.72, "onset_above_band_gap_eV": 0.07, "onset_of_direct_absorption_at_10_per_μm_eV": 3.79, "direct_absorption_at_589_nm_per_μm": 0, "efficiency_of_an_ideal_solar_cell_0.5_μm_thick_by_direct_absorption_percent": 0.5}, "ground_state": {"method": "r²SCAN+rVV10", "program": "dft", "energy_above_hull_meV_per_atom": 372, "magnetic_order": "none"}, "notes_on_the_results": {"notes": ["Every transition is moved up by 0.79 eV, which makes the least direct gap 3.72 eV, as in HSE06. The band gap in HSE06 is 3.65 eV, and without phonons nothing is absorbed between the two.", "The transition across r²SCAN+rVV10's least direct gap, at a point near k = (0.48, −0.06, 0.25), is weak: its Kane energy 2|p|²/m is 0.21 eV, as a mean over polarisations. The first transition at that point whose mean Kane energy is 1 eV or more lies 0.13 eV higher. But absorption is strong just above that gap, so the transition across the least direct gap doesn't describe the edge.", "Some polarisation reaches 1 per μm at 3.72 eV, and at 3.91 eV all of them do, a spread of 0.18 eV. The first polarisation lies at 37° from a and the last at 51° from c, 85° apart.", "Up to 11 eV, the mean ε₂, smoothed by 0.1 eV, has 7 peaks, of which the lowest in energy and the most prominent are 3.9 at 4.0 eV, 5.0 at 4.6 eV, 3.1 at 5.2 eV and 3.5 at 10.2 eV."]}, "run_times": {"this_property": ["HSE06 single point with band energies (34 atoms, 30 k-points, bands at 8 k-points): 31 s on 32 vCPUs (Intel Xeon).", "r²SCAN+rVV10 single point with independent-particle optics (34 atoms, 48 k-points, 24-point k-mesh for the optics, 156 bands, k·p interpolation between the k-points): 39 s on 16 vCPUs (AMD EPYC).", "r²SCAN+rVV10 single point with independent-particle optics (34 atoms, 48 k-points, 1 k-point for the optics, 51 empty bands): 22 s on 16 vCPUs (AMD EPYC).", "Together these used 33 vCPU-minutes."]}}